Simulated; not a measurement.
{"formula": "FeNi", "space_group": "P6_3/mmc", "property": "Bader charges", "method": {"name": "r²SCAN, with Bader's analysis of the density", "program": "our DFT code", "known_error": "In our tests on over 100 crystals, our DFT code's and VASP's mean charges of an element differed by 0.01 e in the median, and by about 0.3 e at most, in perchlorates, where our DFT code's match a calculation with all the electrons."}, "notes": ["A Bader charge is not an oxidation state: in a salt it's usually smaller, and in an alloy it also counts how the atoms share the space.", "Our own script averages the atoms' charges, and gives any maximum of the density on a bond between two like atoms of a non-metal or metalloid to those atoms.", "Electrons between the atoms, as in an electride, count as an atom's unless the density has a maximum there.", "The remaining notes are on the crystal's structure and ground state.", "r²SCAN puts the magnetic metals Cr, Fe and Co too low in energy beside many of their compounds, so one that has been made can seem unstable, most of all where that element is among its competing phases.", "r²SCAN can give a metal moments that are too large, or that the real one lacks, and can choose the wrong order."], "caution": "The crystal's structure or ground state is in some doubt; see the notes after the results.", "values": {"mean_charges_e": {"Fe": 0.22, "Ni": -0.22}, "mean_basin_volumes_Å3": {"Fe": 10.9, "Ni": 11.5}}, "structure": {"cell": {"a": 2.515, "c": 8.183}, "sites": [["Fe", "2a", 0, 0, 0], ["Ni", "2c", "1/3", "2/3", 0.25]], "relaxed_in": "r²SCAN", "starting_structure": "a calculated one from the Alexandria database"}, "ground_state": {"method": "r²SCAN", "program": "our DFT code", "energy_above_hull_meV_per_atom": 116, "magnetic_order": "ferromagnetic"}, "notes_on_the_results": {"notes": ["The remaining notes are on the crystal's structure and ground state.", "The crystal lies 116 meV per atom above another structure of this formula, a measured one (COD 9010017) in space group P4/mmm."]}, "run_times": {"this_property": ["Our DFT code, r²SCAN single point with Bader charges (4 atoms, 5,408 k-points, spin-polarised): 91 s on 4 vCPUs (Intel Xeon)."]}}